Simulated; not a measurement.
{"molecule": "GeH2(OMe)2", "what": "The cross section and rate for the ionisation of dimethoxygermane by electrons, with its polarisability, in the gas", "formula": "C2H8GeO2", "ligands": {"OMe": "methoxo"}, "about": "Each species is calculated as one molecule in vacuum, in its lowest form found. Molecules are chosen to fill series, and some have never been made.", "series": ["The ions of MH2(OMe)2, in the gas", "The ions of GeH2X2, in the gas", "The ions of GeHₙ(OMe)2, in the gas", "The ions of GeH₄₋ₙ(OMe)ₙ, in the gas", "The ions of GeH2(OMe)ₙ, in the gas"], "method": {"structure": "The lowest form found of the neutral, a singlet, from starts that the learned potential OrbMol-v2 proposed. It was relaxed in ωB97X-D3(BJ), in PySCF.", "cross_section": "The binary-encounter-Bethe (BEB) model of Kim and Rudd (Phys. Rev. A 50, 3954), a formula with no fitted constant, on the binding and kinetic energies of Hartree–Fock orbitals from PySCF 2.15.1. Those are in def2-TZVP. The level with the largest share (97%) of the orbital that ωB97X-D3(BJ)'s ion lacks is moved to ωB97M-V's vertical ionisation energy, as is any that lies above that, and the others keep Hartree–Fock's energies, which are often too deep. The rates depend strongly on those levels, so they're rougher than the peak. It's the total over all the ions that a collision gives, but leaves out excitation followed by autoionisation. Orbitals of like energies are listed together. Atoms beyond Ne have that basis uncontracted, and SBKJC core potentials, after Huo and Kim (Chem. Phys. Lett. 319, 576). Ionisation from those cores is left out.", "on_G₀W₀'s_levels": "The same sum, on ωB97X-D3(BJ)'s orbitals in that basis, with their binding energies from PySCF's G₀W₀ (density-fitted, by analytic continuation), and with no level moved. Each estimates a band of the photoelectron spectrum, without spin–orbit coupling, though beyond about 20 eV a real band often breaks up into satellites. Levels that DFT puts deeper than 40 eV only keep DFT's energies, and are marked so. A level's make-up is Löwdin's, in the free atoms' orbitals.", "dipole_and_polarisability": "ωB97M-V without its VV10 term, in PySCF, with all electrons in x2c-TZVPPall and diffuse functions. The polarisability is the electronic part alone, from the dipole in small static fields."}, "checks_against_measurements": ["On 13 measured peak cross sections of main-group molecules (etchants, CO2 and halides of Si, Ga, Ge and Sn), BEB on Hartree–Fock's levels is off by a mean of 1.54 Å² (20.6%), and it misses the limits that were set beforehand (20% in values, 50% in their differences, and 85% of those with the right sign). Its mean signed error is -9.8%, and its largest is 3.71 Å². Its differences between related molecules are 38% off, and 10 of the 11 that are clearly not zero have the right sign. On those 13, BEB on G₀W₀'s levels is off by 22.7%, and misses the limits too. On 7 more (alcohols, oxides of nitrogen and C2H2), which are too few to judge, the two are off by 12.5% and 20.6%, or 16.1% and 19.5% with a rough value for SiMe4.", "The rates, and the cross sections away from the peak, aren't checked.", "On 240 measured photoelectron bands up to 20 eV, of 50 small closed-shell molecules with no metal (matched in order), G₀W₀ is off by a mean of 0.24 eV (1.6%) and at most 1.0 eV, which passes the limit of 3% that was set beforehand. On 58 measured first bands of closed shells, many with heavy atoms, G₀W₀ is off by a mean of 0.15 eV (1.3%) and at most 0.5 eV, which passes the limit of 3% that was set beforehand. Radicals' aren't checked.", "On 16 measured polarisabilities (of hydrides, halides, three metallocenes and OsO4), ωB97M-V is off by a mean of 0.31 Å³ (3.6%), which passes the limit of 6% that was set beforehand, as do its trends. It had no case like this one, so this counts as unchecked."], "vertical_ionisation_energy_eV": {"ωB97M-V": 10.25, "PBE0-D3(BJ)": 9.87, "r²SCAN-D4": 9.57, "B2GP-PLYP-D3(BJ)": 10.25, "CCSD(T)": 10.4}, "Hartree–Fock_orbitals_[binding_eV,kinetic_eV,electrons]": [[12.0, 52.2, 4, "moved to the ionisation energy"], [12.3, 44.8, 2], [13.1, 41.7, 2], [13.3, 24.3, 2], [15.2, 39.1, 2], [16.4, 35.5, 4], [16.7, 43.1, 2], [17.3, 32.9, 2], [17.3, 36.9, 2], [20.2, 28.9, 2], [24.9, 40.4, 4], [36.2, 68.5, 4], [306.8, 436.1, 4], [559.1, 794.4, 4]], "BEB_cross_section_Å²": {"12 eV": 0.322, "15 eV": 1.29, "20 eV": 3.7, "30 eV": 7.77, "50 eV": 11.4, "70 eV": 12.3, "100 eV": 12.2, "200 eV": 9.93, "500 eV": 5.93, "1000 eV": 3.62}, "its_peak": {"eV": 80, "Å²": 12.4}, "BEB_rate_coefficient_for_Maxwellian_electrons_m³_per_s": {"kT = 2 eV": {"value": 2.1e-16, "with_the_methods'_highest_and_lowest_ionisation_energies": [1.9e-16, 2.8e-16]}, "kT = 3 eV": {"value": 1.9e-15, "with_the_methods'_highest_and_lowest_ionisation_energies": [1.8e-15, 2.3e-15]}, "kT = 5 eV": {"value": 1.3e-14, "with_the_methods'_highest_and_lowest_ionisation_energies": [1.3e-14, 1.5e-14]}, "kT = 10 eV": {"value": 7.7e-14, "with_the_methods'_highest_and_lowest_ionisation_energies": [7.6e-14, 8.1e-14]}}, "on_G₀W₀'s_levels": {"G₀W₀_levels_[binding_eV,kinetic_eV,electrons,make-up]": [[10.7, 56.2, 4, "74% O 2p"], [11.2, 50.9, 2, "61% O 2p, 24% H 1s"], [12.0, 45.0, 2, "48% O 2p, 24% H 1s"], [12.8, 21.8, 2, "51% H 1s, 29% Ge 4p"], [14.3, 42.9, 2, "39% O 2p, 23% H 1s"], [15.3, 33.0, 4, "48% C 2p, 26% H 1s"], [15.5, 39.9, 2, "40% O 2p, 28% C 2p"], [15.9, 30.6, 2, "41% C 2p, 25% O 2p"], [16.0, 38.7, 2, "39% O 2p, 36% C 2p"], [18.7, 29.0, 2, "28% Ge 4s, 27% H 1s"], [22.3, 41.4, 4, "36% C 2s, 30% H 1s"], [30.7, 68.4, 4, "64% O 2s"], [280.7, 435.6, 4, "99% C 1s", "DFT's"], [522.7, 793.9, 4, "100% O 1s", "DFT's"]], "BEB_cross_section_Å²": {"12 eV": 0.266, "15 eV": 1.41, "20 eV": 4.3, "30 eV": 8.72, "50 eV": 12.5, "70 eV": 13.4, "100 eV": 13.3, "200 eV": 10.7, "500 eV": 6.36, "1000 eV": 3.87}, "its_peak": {"eV": 78, "Å²": 13.5}, "BEB_rate_coefficient_for_Maxwellian_electrons_m³_per_s": {"kT = 2 eV": 2.1e-16, "kT = 3 eV": 2e-15, "kT = 5 eV": 1.5e-14, "kT = 10 eV": 8.6e-14}, "agreement": "Its first level, at 10.62 eV, is 4% above ωB97M-V's vertical ionisation energy. Its peak is 9% above that on Hartree–Fock's levels, and its rate at kT = 3 eV is 10% above theirs."}, "in_ωB97M-V": {"dipole_moment_D": 0.01, "mean_polarisability_Å³": 9.59}, "atoms_in_ωB97X-D3(BJ)_Å": "Ge 0.000 0.000 0.000; H -0.587 0.997 -1.007; H 1.442 0.249 0.459; C -1.207 -2.148 -1.183; O 0.016 -1.639 -0.677; H -1.013 -3.140 -1.620; H -1.629 -1.498 -1.972; H -1.965 -2.259 -0.387; C -0.816 -0.796 2.484; O -1.113 0.042 1.379; H -1.559 -0.603 3.274; H 0.189 -0.592 2.898; H -0.864 -1.866 2.212", "run_times": ["ωB97X-D3(BJ) relaxations of a neutral species, with its vibrations, and its single points in four functionals and with spin–orbit coupling, and its ions at that structure, its Hartree–Fock orbitals and its dipole in small fields, in PySCF (13 atoms): 611 s on 4 vCPUs (AMD EPYC).", "ωB97X-D3(BJ) single points of a neutral and its cation, with the neutral's Hartree–Fock orbitals and G0W0 levels, in PySCF (13 atoms): 81 s on 4 vCPUs (Intel Xeon)."]}